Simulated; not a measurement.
{"formula": "Sc3Zr3MnSb2", "space_group": "P-62m", "property": "relaxed structure and formation energy", "method": {"name": "r²SCAN", "program": "dft", "known_error": "On magnetic metals in our tests, it missed measured formation enthalpies by 0.08 eV per atom and volumes by 2% on average. Its competing phases and elements may have used any of our builds. Put on one zero, their energies agreed within 0.13 meV per atom in nine of ten, but about one magnetic run in fifty ended in another state."}, "notes": ["A learned potential took the relaxation's first steps, and DFT finished it. No distortion of lower symmetry was looked for, except any that an order of spins or orbitals brings, so the crystal may be unstable against one.", "The values with spin–orbit coupling rest on a further run, with no atom moved and the spins started along c. All the others leave it out.", "The hull is built from a list of measured and predicted phases of these elements, in the same method. Most of those were relaxed by a learned potential and then loosely by DFT, which in a few left the potential's cell as it was.", "In our tests the cohesive energies of 22 transition metals missed by 0.4 eV per atom on average, and a compound carries its elements' errors in proportion.", "The states at the Fermi level are averaged over about 0.1 eV.", "Our list of phases has no other structure of this formula, so none was compared.", "A non-collinear magnetic order, of which none was calculated, may be lower.", "r²SCAN can give a metal moments that are too large, or that the real one lacks, and can choose the wrong order."], "structure": {"cell": {"a": 7.671, "c": 3.87}, "sites": [["Sc", "3f", 0.2436, 0, 0], ["Zr", "3g", 0.6038, 0, 0.5], ["Mn", "1b", 0, 0, 0.5], ["Sb", "2c", "1/3", "2/3", 0]], "relaxed_in": "r²SCAN", "before_relaxation": {"source": "a calculated one from the Open Quantum Materials Database", "space_group": "P-62m", "cell": {"a": 7.675, "c": 3.806}, "sites": [["Sc", "3f", 0.2393, 0, 0], ["Zr", "3g", 0.6067, 0, 0.5], ["Mn", "1b", 0, 0, 0.5], ["Sb", "2c", "1/3", "2/3", 0]]}}, "values": {"formation_energy_eV_per_atom": -0.551, "energy_above_hull_meV_per_atom": 59, "cohesive_energy_eV_per_atom": 4.71, "band_gap_eV": 0.0, "states_at_fermi_level_per_eV_per_atom": 0.58, "unenhanced_sommerfeld_coefficient_mJ_per_K2_per_mol_of_atoms": 1.37, "density_g_per_cm3": 5.95, "volume_Å3_per_atom": 21.91, "magnetic_order": "ferromagnetic", "kind_of_order_is_decided_in_this_method": true, "net_moment_μB_per_formula_unit": 1.29, "formation_energy_with_spin_orbit_eV_per_atom": -0.55, "band_gap_with_spin_orbit_eV": 0.0, "states_at_fermi_level_with_spin_orbit_per_eV_per_atom": 0.58, "dimensions_of_bonding": 3, "is_polar": false, "nearest_neighbours_Å": {"Sc–Mn": 2.69, "Sc–Sb": 2.96, "Zr–Mn": 3.04}, "neighbours": {"Sc": "2 Mn at 2.69 Å (92° apart), 2 Sb at 2.96 Å, 2 Sc at 3.24 Å and 6 Zr (4 at 3.29 and 2 at 3.37 Å)", "Zr": "1 Mn at 3.04 Å, 4 Sb at 3.05 Å and 6 Sc (4 at 3.29 and 2 at 3.37 Å)", "Mn": "6 Sc at 2.69 Å and 3 Zr at 3.04 Å", "Sb": "3 Sc at 2.96 Å and 6 Zr at 3.05 Å"}, "shortest_distances_of_other_pairs_Å": {"Zr–Zr": 3.87, "Mn–Mn": 3.87, "Sb–Sb": 3.87}, "lowest_mixture_of_other_formulas": [{"formula": "ScZrSb", "space_group": "P4/nmm", "share_of_atoms": 0.389, "formation_energy_eV_per_atom": -0.843, "structure_is_from": "our own calculations"}, {"formula": "Sc2Sb", "space_group": "P4/nmm", "share_of_atoms": 0.278, "formation_energy_eV_per_atom": -0.899, "structure_is_from": "the Materials Project"}, {"formula": "ZrMn2", "space_group": "P6_3/mmc", "share_of_atoms": 0.167, "formation_energy_eV_per_atom": -0.171, "structure_is_from": "the Materials Project"}, {"formula": "ScZr8", "space_group": "P6/mmm", "share_of_atoms": 0.167, "formation_energy_eV_per_atom": -0.02, "structure_is_by_analogy": true}], "energy_above_that_mixture_meV_per_atom": 59}, "notes_on_the_results": {"notes": ["The formation energy is relative to hcp Sc (ferromagnetic in r²SCAN, unlike the real metal; the moments lower that metal by about 40 meV per Sc atom), ω-Zr (lower in r²SCAN than its usual form), antiferromagnetic δ-Mn (lower in r²SCAN than its usual form) and rhombohedral Sb."]}, "run_times": {"relaxation_and_ground_state": ["The learned potential PET-OMat, first guess at the structure, which DFT may not use (9 atoms): 6 s on 4 vCPUs (AMD EPYC).", "r²SCAN single point, 5 runs (9 atoms, spin-polarised): from 10 s (54 k-points) to 30 s (637 k-points) on 4 vCPUs, summing to 1.8 min.", "r²SCAN single point, 8 runs (spin-polarised): from 19 s (18 atoms, 5×5×5 k-mesh, light settings) to 6.6 min (18 atoms, 384 k-points) on 16 vCPUs (Intel Xeon), summing to 14 min.", "r²SCAN relaxation, 4 runs (spin-polarised): from 25 s (9 atoms, 250 k-points, 6 steps) to 97 s (36 atoms, 56 k-points, 4 steps) on 16 vCPUs (Intel Xeon), summing to 4.0 min.", "r²SCAN single point with band energies (9 atoms, 768 k-points, bands at 128 k-points, spin-polarised): 51 s on 16 vCPUs (Intel Xeon).", "r²SCAN single point with density of states (9 atoms, 128 k-points, 1,024-point k-mesh for the density of states, spin-polarised): 19 s on 16 vCPUs (Intel Xeon).", "r²SCAN+SOC single point with density of states (9 atoms, 128 k-points, 1,024-point k-mesh for the density of states): 42 s on 16 vCPUs (Intel Xeon).", "Together these used 5.4 vCPU-hours."]}}